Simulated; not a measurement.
{"defect": "C in place of O", "place": "1.0 Å from the electrode's outer plane at interface 1", "stack": "amorphous HfO₂ between W(110) electrodes with 6.2 more O per nm²", "series": ["C in place of O, in a stack of amorphous HfO₂ between W(110) electrodes with 6.2 more O per nm², by its depth", "Impurities in place of O at interface 1, in a stack of amorphous HfO₂ between W(110) electrodes with 6.2 more O per nm², by the element", "C in place of O at the interface, for amorphous HfO₂ between electrodes, by the electrode"], "model": "The clean cell has 250 atoms and an area of 114 Å², with sides of 10.4 and 11.0 Å. It repeats the electrode and the oxide with no vacuum, so it's a shorted capacitor with two interfaces, whose outer planes of metal are 19.9 Å apart. The electrode is 5 atomic planes of bcc W(110). It has r²SCAN's lattice. The oxide has 7 O atoms beyond its formula for each interface. So thin a glass lies partly in layers along the electrodes. The learned potential PET-MAD melted the oxide and cooled it over 19 ps to its bulk's density, with springs that kept the electrode whole and the layers from mixing. r²SCAN took the lowest of 3 such stacks, tried 28 local disturbances on it (none of the last round lowered it by over 0.06 eV), and relaxed its atoms and period. It is one model, and a real interface has many structures. A barrier comes from a straight line through the oxide's inner potentials, extended towards the metal, though in a glass they can bend. ", "method": "Plane-wave PAW DFT, with waves that fade out about a cutoff of 510 eV and end at 561, a shifted 2×2×1 k-mesh and 0.2 eV of Gaussian smearing, extrapolated to none. The meta-GGA r²SCAN relaxed all the atoms. The screened hybrid HSE06, the meta-GGA LAK and the GGA PBEsol are single points on its structures. Each functional's last run had a search for lower electronic states, and a free spin unless a note says otherwise. A hybrid gives the oxide the widest gap of these, and is the least suited to the metal. The learned potential PET-MAD relaxed 21 starts at this site. r²SCAN relaxed 3 of the resulting forms. Before r²SCAN's lowest form was chosen, another learned potential relaxed 64 distortions of the best so far, and r²SCAN relaxed 3 of the new forms that it gave. The lattice is the clean stack's. Every formation energy includes r²SCAN's step to a 4×4×1 mesh, which is +0.07 eV. The oxide's band edges are its bulk's in the same functional, lined up by the potential at its inner atoms. A glass's lie in the tails of its bands. The cell is neutral, so any charge on the defect comes from the electrodes, whose Fermi level sets it. Every value is for this cell's 8.8 × 10¹³ defects per cm², with no correction to a lone defect. Inside the oxide that density favours smaller charges, lowers a positive defect's levels and raises a negative one's. No value has vibrations or temperature.", "known_errors": "Against 10 measured barriers for electrons, in stacks with stoichiometric interfaces, HSE06 was 1.34 eV off on average (42% of their size), mostly too low. That failed our check, as it did no better between like cases than predicting no change. Against 8 measured barriers for electrons, in stacks with oxidised interfaces, HSE06 was 0.80 eV off on average (25% of their size), mostly too low. That failed our check, as it did no better between like cases than predicting no change. A defect's shift of the barrier had the measured sign in 9 of 9 cases in HSE06, as a median over sites, though 7 of those medians were under 0.1 eV. No formation energy or size of a shift was checked. Where this model's barriers differ from a real gate's, a defect inside the oxide can take another charge there, and its energy differs by about its charge times that. In r²SCAN, doubling the cell's area (at one k-point) lowered the formation energies of charged defects inside the oxide by 0.07 to 0.21 eV in HfO₂ (four cases, averaging 3.5% of their mean size) and by 0.4 to 0.5 eV in SiO₂ (three, 23%). It moved two in amorphous Al₂O₃ by −0.1 and +0.7 eV, the second of which had rebuilt the small cell's glass, and two at an interface by up to 0.06 eV. A harder search, from other random starts, agreed within 0.02 eV in 22 of 23 sampled cases, and lowered one O vacancy in a glass by 1.4 eV (23%). Both used only PET-MAD. Further starts from another learned potential lowered 5 of 50 cases by over 0.1 eV, by a median of 0.4 eV (19%) and up to 4.8, and the method says whether this case had those. No search annealed, so a lower form can still be missed, above all in a glass.", "notes": ["The barrier's shift is this form's, and not the defect's in general. In r²SCAN another form, in which no atom has left its site, is 0.06 eV higher, and at this cell's density shifts it by +0.10 eV instead of −0.03."], "conventions": "A formation energy exchanges atoms with graphite and O₂ molecules. A solid element has its r²SCAN structure and no spin. Edges and peaks count from the Fermi level, and the near atoms' places from the defect, with z rising through the oxide from interface 1 to 2. The barrier runs from the Fermi level to the oxide's conduction edge. The bands' shift fades towards a far electrode because the two are shorted. The barrier's shift follows that of the bands back to the nearer interface, and a positive one raises the electrode's effective work function.", "the_site_in_the_clean_stack_in_r²SCAN": [{"atom": "O97", "bonds_angstrom": ["W 2.04", "Hf 2.05", "W 2.06"], "bader_charge": -1.27}], "formation_energy_eV": {"HSE06": 4.03, "LAK": 4.39, "r²SCAN": 4.23, "PBEsol": 4.13}, "shift_of_that_barrier_eV": {"HSE06": -0.03, "LAK": -0.04, "r²SCAN": -0.03, "PBEsol": -0.02}, "agreement_of_the_functionals": {"formation_energy": "the same sign in all, with a spread of 0.36 eV, or 9% of its mean size", "shift_of_the_barrier": "within 0.02 eV of zero in some, with a spread of 0.02 eV"}, "relaxed_structure": {"r²SCAN": {"bonds_angstrom": {"C251": {"W70": 2.02, "W66": 2.08, "Hf94": 2.2, "W67": 2.23, "W69": 2.39}}, "new_bonds_between_host_atoms_angstrom": {"W74–O110": 2.36}, "broken_bonds_angstrom": {"W69–O124": 3.28}, "largest_move_of_a_host_atom_angstrom": {"within 5 Å": 0.8, "beyond": 0.29}, "near_atoms_angstrom": {"C251": [0.0, 0.0, 0.0], "W70": [-1.23, -1.18, -1.09], "W66": [1.56, 1.27, -0.53], "Hf94": [0.29, -0.48, 2.13], "W67": [-1.12, 1.68, -0.96], "W69": [1.42, -1.57, -1.09], "O124": [2.09, 0.46, 1.4], "O141": [-0.3, -2.46, 1.82], "O242": [-1.78, 0.05, 2.51], "O177": [2.88, 0.84], "W53": [0.06, 0.05, -3.23], "O175": [-2.95, -1.53, 0.33], "O131": [0.4, 1.36, 3.11], "O121": [2.79, -2.24, 0.62], "O140": [-3.5, 0.57], "O239": [2.17, 3.02, 0.49], "Hf95": [-1.4, 2.23, 2.69]}}}, "other_minima_without_the_electronic_search": {"r²SCAN": [{"eV_higher": 0.06, "bonded_to": "five W"}, {"eV_higher": 0.11, "bonded_to": "four W and one Hf"}]}, "electrons": {"HSE06": {"oxide_edges_nearest_the_defect_in_the_clean_stack_eV": {"valence": -4.11}, "bader_electrons_gained_by_the_electrode": -0.46, "bader_charges": {"C251": -1.63, "W70": 0.56, "W66": 1.05, "Hf94": 2.61, "W67": 0.66, "W69": 0.37}, "their_changes_from_the_clean_stack": {"W70": 0.12, "W66": 0.44, "Hf94": -0.09, "W67": -0.05, "W69": 0.06}, "spin_on_the_near_atoms_muB": 0.0, "shift_of_the_oxide's_bands_eV_by_distance_from_that_interface": {"4 Å": -0.05, "7 Å": -0.03, "10 Å": -0.01, "13 Å": -0.01, "16 Å": -0.01}}, "LAK": {"oxide_edges_nearest_the_defect_in_the_clean_stack_eV": {"valence": -3.47}, "bader_electrons_gained_by_the_electrode": -0.54, "bader_charges": {"C251": -1.72, "W70": 0.58, "W66": 1.07, "Hf94": 2.62, "W67": 0.68, "W69": 0.38}, "their_changes_from_the_clean_stack": {"W70": 0.15, "W66": 0.48, "Hf94": -0.09, "W67": -0.03, "W69": 0.08}, "spin_on_the_near_atoms_muB": 0.0, "shift_of_the_oxide's_bands_eV_by_distance_from_that_interface": {"4 Å": -0.05, "7 Å": -0.03, "10 Å": -0.01, "13 Å": -0.01, "16 Å": -0.01}}, "r²SCAN": {"oxide_edges_nearest_the_defect_in_the_clean_stack_eV": {"valence": -3.37}, "bader_electrons_gained_by_the_electrode": -0.46, "bader_charges": {"C251": -1.61, "W70": 0.55, "W66": 1.03, "Hf94": 2.56, "W67": 0.65, "W69": 0.36}, "their_changes_from_the_clean_stack": {"W70": 0.13, "W66": 0.43, "Hf94": -0.09, "W67": -0.05, "W69": 0.05}, "spin_on_the_near_atoms_muB": 0.0, "shift_of_the_oxide's_bands_eV_by_distance_from_that_interface": {"4 Å": -0.05, "7 Å": -0.03, "10 Å": -0.01, "13 Å": -0.01, "16 Å": -0.01}}, "PBEsol": {"oxide_edges_nearest_the_defect_in_the_clean_stack_eV": {"valence": -3.04}, "bader_electrons_gained_by_the_electrode": -0.4, "bader_charges": {"C251": -1.5, "W70": 0.52, "W66": 0.97, "Hf94": 2.44, "W67": 0.62, "W69": 0.35}, "their_changes_from_the_clean_stack": {"W70": 0.1, "W66": 0.39, "Hf94": -0.09, "W67": -0.06, "W69": 0.04}, "spin_on_the_near_atoms_muB": 0.0, "shift_of_the_oxide's_bands_eV_by_distance_from_that_interface": {"4 Å": -0.04, "7 Å": -0.02, "10 Å": -0.01, "13 Å": -0.01, "16 Å": -0.01}}}, "run_times": ["search of the defect's forms with the learned potential PET-MAD (250 atoms): 319 s on 16 vCPUs (AMD EPYC).", "relaxation with r²SCAN, 7 runs (250 atoms): 175 to 3,518 s each on 16 vCPUs (AMD EPYC, Intel Xeon).", "single point with r²SCAN, 3 runs (250 atoms): 482 to 2,196 s each on 32 vCPUs (AMD EPYC, Intel Xeon).", "relaxations with a learned potential, and not DFT (250 atoms): 12 s on one shared H100.", "single point with r²SCAN (250 atoms): 20 s on one H100.", "relaxation with r²SCAN (250 atoms): 30 s on one H100.", "single point with HSE06, 2 runs (250 atoms): 222 to 253 s each on one H100.", "single point with LAK (250 atoms): 974 s on 32 vCPUs (AMD EPYC).", "single point with LAK (250 atoms): 81 s on one H100.", "single point with PBEsol (250 atoms): 487 s on 32 vCPUs (AMD EPYC).", "single point with PBEsol (250 atoms): 45 s on one H100."]}